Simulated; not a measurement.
{"formula": "MgMn5Br12", "space_group": "C2/m", "property": "band gap", "method": {"name": "HSE06, without phonons or spin–orbit coupling", "program": "dft"}, "notes": ["Whether the gap is direct is left open, since the calculated cell is nearly 3 copies of a smaller one, whose bands it folds together.", "Excitations within a partly filled d shell can absorb light far below this gap.", "The remaining notes are on the crystal's structure and ground state.", "r²SCAN+U+rVV10 can choose the wrong magnetic order, or give one to a crystal that really has none."], "caution": "The crystal's structure or ground state is in some doubt; see the notes after the results.", "values": {"band_gap_eV": 4.11, "gap_type": null, "least_direct_gap_eV": null, "sizes_of_the_largest_moments_within_atomic_spheres_μB": {"Mn": 4.57}}, "structure": {"cell": {"a": 6.678, "b": 11.568, "c": 12.71, "beta": 100.08}, "sites": [["Mg", "2a", 0, 0, 0], ["Mn", "2d", 0, 0.5, 0.5], ["Mn", "4g", 0, 0.3333, 0], ["Mn", "4h", 0, 0.1667, 0.5], ["Br", "4i", 0.2072, 0, 0.6214], ["Br", "4i", 0.3709, 0, 0.1206], ["Br", "8j", 0.1252, 0.1654, 0.8794], ["Br", "8j", 0.2071, 0.3333, 0.6214]], "relaxed_in": "r²SCAN+U+rVV10 (U = 1.7 eV on Mn)", "starting_structure": "a guess, made by putting other elements into another crystal's structure, and relaxing or resizing it with learned potentials"}, "ground_state": {"method": "r²SCAN+U+rVV10", "program": "dft", "energy_above_hull_meV_per_atom": 0, "band_gap_eV": 3.5, "magnetic_order": "ferrimagnetic", "kind_of_order_is_decided_in_this_method": false}, "notes_on_the_results": {"notes": ["The remaining notes are on the crystal's structure and ground state.", "The magnetic order is undecided, since the lowest states are too close to rank with confidence.", "The gap depends on the order: in r²SCAN+U+rVV10 and on the same k-points, another state, with opposed spins and no net moment, has a gap that is 0.38 eV wider."], "on_the_method": {"known_error": "We have no test on such salts of divalent manganese, and in our tests on ten ionic halides without moments, to which it gave 4 to 6 eV, HSE06 was 1.1 to 2.6 eV narrower than the measured band gap."}}, "run_times": {"this_property": ["HSE06 single point with band energies (18 atoms, 12 k-points, bands at 6 k-points, spin-polarised): 65 s on 16 vCPUs (Intel Xeon)."]}}